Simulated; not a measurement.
{"formula": "Sn", "space_group": "Pm-3n", "property": "electric field gradients and quadrupole couplings", "method": {"name": "r²SCAN", "program": "dft", "known_error": "In our tests on 74 crystals, 83 quadrupole couplings of various elements lay typically 10% from the measured ones, and within 25% four times in five, though small ones can be far off."}, "notes": ["The gradients are for atoms at rest. Vzz is the tensor's principal value of largest size. A site's number counts its element's sites in the structure's order.", "Spin–orbit coupling is left out, which can move the gradients at and beside Sn. In our tests it moved some heavy elements' by next to nothing, and Bi's in Bi₂Se₃ by over half."], "caution": "The crystal's structure or ground state is in some doubt; see the notes after the results.", "values": {"sites": {"Sn1": {"Vzz_1e21_V_per_m2": 0.67, "asymmetry": 0.0, "Vzz_axis": "along ⟨100⟩"}, "Sn2": {"Vzz_1e21_V_per_m2": -0.87, "asymmetry": 0.0, "Vzz_axis": "along ⟨111⟩ (towards a neighbouring Sn)"}, "Sn3": {"Vzz_1e21_V_per_m2": -2.56, "asymmetry": 0.61, "Vzz_axis": "along ⟨100⟩"}}}, "structure": {"cell": {"a": 12.233}, "sites": [["Sn", "6c", 0.25, 0, 0.5], ["Sn", "16i", 0.1835, 0.1835, 0.1835], ["Sn", "24k", 0, 0.3082, 0.1169]], "relaxed_in": "r²SCAN", "starting_structure": "a calculated one from the Alexandria database"}, "ground_state": {"method": "r²SCAN", "program": "dft", "energy_above_hull_meV_per_atom": 44, "magnetic_order": "none"}, "notes_on_the_results": {"notes": ["By Löwdin's projections, Sn1's p orbital along the axis of Vzz holds 0.87 electrons, and the two across it 0.85 each on average; Sn2's p orbital along the axis of Vzz holds 0.88 electrons, and the two across it 0.87 each on average; Sn3's p orbital along the axis of Vzz holds 0.88 electrons, and the two across it 0.86 each on average. These counts move charge from anions to cations, so they compare only between sites with like neighbours, and to about 0.03 electron. In our tests an imbalance of under 0.2 electron followed the gradient poorly.", "The remaining notes are on the crystal's structure and ground state.", "Another structure of this formula, a measured one (COD 9008568) in space group Fd-3m, lies 44 meV per atom below the crystal.", "At its size, the gap in r²SCAN is typically 20 to 40% too narrow, by our tests, and can be under half the real one."]}, "run_times": {"this_property": ["r²SCAN single point with electric field gradients (46 atoms, 3×3×3 k-mesh): 38 s on 16 vCPUs (Intel Xeon).", "r²SCAN single point (46 atoms, 3×3×3 k-mesh): 90 s on 16 vCPUs (Intel Xeon).", "Together these used 34 vCPU-minutes."]}}